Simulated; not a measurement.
{"formula": "Hf2RuAl3", "space_group": "P6_3/mmc", "property": "relaxed structure and formation energy", "method": {"name": "r²SCAN", "program": "dft", "known_error": "On alloys and other crystals with few anions or none in our tests, it missed measured formation enthalpies by 0.05 eV per atom and volumes by 1.5% on average. Its competing phases and elements may have used any of our builds. Put on one zero, their energies agreed within 0.13 meV per atom in nine of ten, but about one magnetic run in fifty ended in another state."}, "notes": ["A learned potential took the relaxation's first steps, and DFT finished it. No distortion of lower symmetry was looked for, except any that an order of spins or orbitals brings, so the crystal may be unstable against one.", "The values with spin–orbit coupling rest on a further run, with no atom moved and the spins started along c. All the others leave it out.", "The hull is built from a list of measured and predicted phases of these elements, in the same method. Most of those were relaxed by a learned potential and then loosely by DFT, which in a few left the potential's cell as it was.", "In our tests the cohesive energies of 22 transition metals missed by 0.4 eV per atom on average, and a compound carries its elements' errors in proportion.", "The states at the Fermi level are averaged over about 0.1 eV.", "The formation energy is relative to hcp Hf, hcp Ru and fcc Al.", "Our list of phases has no other structure of this formula, so none was compared."], "caution": "Some of these results are doubtful; see the notes after them.", "structure": {"cell": {"a": 5.233, "c": 8.441}, "sites": [["Hf", "4f", "1/3", "2/3", 0.0562], ["Ru", "2a", 0, 0, 0], ["Al", "6h", 0.8333, 0.6666, 0.25]], "relaxed_in": "r²SCAN", "before_relaxation": {"source": "a calculated one, made by putting other elements into a structure from the Materials Project or the Crystallography Open Database and relaxing it with the learned potential PET-OMat", "space_group": "P6_3/mmc", "cell": {"a": 5.247, "c": 8.49}, "sites": [["Hf", "4f", "1/3", "2/3", 0.0591], ["Ru", "2a", 0, 0, 0], ["Al", "6h", 0.833, 0.666, 0.25]]}}, "values": {"formation_energy_eV_per_atom": -0.653, "energy_above_hull_meV_per_atom": 0, "cohesive_energy_eV_per_atom": 5.62, "band_gap_eV": 0.0, "states_at_fermi_level_per_eV_per_atom": 0.58, "unenhanced_sommerfeld_coefficient_mJ_per_K2_per_mol_of_atoms": 1.37, "density_g_per_cm3": 8.94, "volume_Å3_per_atom": 16.68, "magnetic_order": "ferromagnetic", "kind_of_order_is_decided_in_this_method": false, "net_moment_μB_per_formula_unit": 0.39, "formation_energy_with_spin_orbit_eV_per_atom": -0.657, "band_gap_with_spin_orbit_eV": 0.0, "dimensions_of_bonding": 3, "is_polar": false, "nearest_neighbours_Å": {"Ru–Al": 2.6, "Hf–Al": 2.99}, "neighbours": {"Hf": "9 Al (3 at 2.99 and 6 at 3.09 Å), 3 Ru at 3.06 Å and 4 Hf (3 at 3.17 and 1 at 3.27 Å)", "Ru": "6 Al at 2.60 Å and 6 Hf at 3.06 Å [icosahedron]", "Al": "2 Ru at 2.60 Å, 4 Al at 2.62 Å and 6 Hf (2 at 2.99 and 4 at 3.09 Å) [icosahedron]"}, "lowest_mixture_of_other_formulas": [{"formula": "HfAl2", "space_group": "P6_3/mmc", "share_of_atoms": 0.625, "formation_energy_eV_per_atom": -0.512, "structure_is_from": "the Materials Project"}, {"formula": "HfRu", "space_group": "Pm-3m", "share_of_atoms": 0.25, "formation_energy_eV_per_atom": -0.864, "structure_is_from": "the Materials Project"}, {"formula": "RuAl2", "space_group": "Fddd", "share_of_atoms": 0.125, "formation_energy_eV_per_atom": -0.769, "structure_is_from": "the Materials Project"}], "energy_above_that_mixture_meV_per_atom": -21}, "notes_on_the_results": {"notes": ["The relaxed crystal is itself among the listed phases, one from Alexandria.", "The magnetic order is undecided, since the lowest states are too close to rank with confidence. DFT often gives a metal weak moments that the real one lacks, so this one's may not be real.", "Its states at the Fermi level have no value with spin–orbit coupling, since the ground state and the further runs with it and without it don't all have the same net moment, which may or may not be the coupling's doing."]}, "run_times": {"relaxation_and_ground_state": ["The learned potential PET-MAD, first guess at the structure, which DFT may not use (12 atoms): 15 s on 4 vCPUs (Intel Xeon).", "r²SCAN single point, 12 runs: from 8 s (12 atoms, 75 k-points, spin-polarised) to 5.7 min (24 atoms, 120 k-points, spin-polarised, light settings) on 4 vCPUs, summing to 13 min.", "r²SCAN relaxation (12 atoms, 245 k-points, spin-polarised, 6 steps): 31 s on 4 vCPUs (AMD EPYC 9R45).", "r²SCAN single point with band energies (12 atoms, 600 k-points, bands at 125 k-points, spin-polarised): 4.2 min on 4 vCPUs (AMD EPYC 7R43).", "r²SCAN single point with density of states (12 atoms, 144 k-points, 1,152-point k-mesh for the density of states, spin-polarised): 36 s on 4 vCPUs (AMD EPYC).", "r²SCAN+SOC single point with density of states (12 atoms, 144 k-points, 1,152-point k-mesh for the density of states): 87 s on 4 vCPUs (AMD EPYC 9R45).", "Together these used 79 vCPU-minutes."]}}